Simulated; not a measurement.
{"formula": "NdFeO3", "space_group": "Pnma", "property": "the band gap in LAK, TASK, mTASK or HLE17, semilocal stand-ins for a hybrid", "method": {"name": "a meta-GGA made for gaps, starting from the crystal as relaxed in r²SCAN+U (U = 2.5 eV on Fe)", "program": "VASP 6.6.1", "settings": {"functional": "HLE17"}, "run_in": "HLE17", "in_general": "Each meta-GGA is self-consistent on the ground state's structure and magnetic order, without spin–orbit coupling. Against measured gaps, our mean signed errors for s–p semiconductors and for insulators over 4.5 eV were: TASK +0.1 and −0.5 eV, mTASK +0.4 and +0.5, LAK −0.2 and −2.4, HLE17 −0.3 and −1.7, and r²SCAN −0.6 and −2.5. All were low for oxides with empty d shells, and TASK averaged −0.7 in oxides and fluorides. VASP gives the levels, and our own scripts find the band edges. Any check in GPAW calls Libxc through a wrapper of our own for LAK and HLE17, and makes some of its PAW files afresh.", "caveats": ["HLE17's authors scaled its exchange and correlation empirically, partly to match semiconductors' measured band gaps, and this crystal may have been among those used.", "Our PAW files hold the 4f electrons of Nd in the core, as those of a trivalent ion, so its 4f moments and levels are left out unless a method treats that shell by name."]}, "structure": {"cell": {"a": 5.62, "b": 7.786, "c": 5.458}, "sites": [["Nd", "4c", 0.0526, 0.25, 0.4872], ["Fe", "4a", 0, 0, 0], ["O", "4c", 0.4758, 0.25, 0.5879], ["O", "8d", 0.2065, 0.5468, 0.7064]], "relaxed_in": "r²SCAN+U (U = 2.5 eV on Fe)", "starting_structure": "a measured one from the Crystallography Open Database"}, "values": {"band_gap_in_HLE17_in_eV": 1.86, "excess_of_the_least_direct_gap_over_the_band_gap_in_HLE17_in_eV": 0}, "notes_on_the_results": {"notes": ["Band gap in HLE17, by VASP, on the structure and in the magnetic order that r²SCAN+U gave: 1.86 eV, direct, at the zone-boundary point k = (0, 0.5, 0.5). Here k is in the reciprocal axes of the conventional cell.", "Band gap in r²SCAN+U itself, by our DFT code in the ground state: 2.69 eV, direct, at the zone-boundary point k = (0, 0.5, 0.5).", "Moments within atomic spheres in HLE17: Fe 3.86 μB (r²SCAN+U has 3.93)."]}, "run_times": {"this_calculation": ["VASP, HLE17 ground state and band-edge search, including its r²SCAN start (20 atoms, 36 k-points, spin-polarised): 36 min on 16 vCPUs (Intel Xeon)."]}}